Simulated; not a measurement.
{"formula": "GdYAg2Se4", "space_group": "Cmm2", "property": "relaxed structure and formation energy", "method": {"name": "r²SCAN", "program": "dft", "known_error": "On compounds other than oxides and halides in our tests, it missed measured formation enthalpies by 0.06 eV per atom and volumes by 1.6% on average. Its competing phases and elements may have used any of our builds. Put on one zero, their energies agreed within 0.13 meV per atom in nine of ten, but about one magnetic run in fifty ended in another state."}, "notes": ["A learned potential took the relaxation's first steps, and DFT finished it. No distortion of lower symmetry was looked for, except any that an order of spins or orbitals brings, so the crystal may be unstable against one.", "The hull is built from a list of measured and predicted phases of these elements, in the same method. Most of those were relaxed by a learned potential and then loosely by DFT, which in a few left the potential's cell as it was.", "In our tests the cohesive energies of 22 transition metals missed by 0.4 eV per atom on average, and a compound carries its elements' errors in proportion.", "A label such as Se1 counts that element's sites, in the structure's order.", "Our list of phases has no other structure of this formula, so none was compared.", "Its gap is called direct or indirect in the zone of the magnetic cell, which is twice as large as the crystal's primitive cell and folds its bands.", "The gap in r²SCAN is typically 20 to 30% too narrow, by our tests.", "r²SCAN can choose the wrong magnetic order, or give one to a crystal that really has none."], "values": {"formation_energy_eV_per_atom": -1.422, "energy_above_hull_meV_per_atom": 0, "cohesive_energy_eV_per_atom": 4.42, "band_gap_eV": 1.37, "gap_is_direct": true, "least_direct_gap_eV": 1.37, "density_g_per_cm3": 6.49, "volume_Å3_per_atom": 24.89, "magnetic_order": "antiferromagnetic", "kind_of_order_is_decided_in_this_method": true, "net_moment_μB_per_formula_unit": 0.0, "dimensions_of_bonding": 3, "is_polar": true, "nearest_neighbours_Å": {"Ag–Se": 2.72, "Y–Se": 2.86, "Gd–Se": 2.88}, "neighbours": {"Ag": "4 Se at 2.72 Å [AgSe₄, with angles of 100, 101, 128 and 129°]", "Gd": "6 Se (2 at 2.88, 2 at 2.89 and 2 at 2.93 Å) [GdSe₆ octahedron, angles 84 to 96°]", "Y": "6 Se (4 at 2.86 and 2 at 2.91 Å) [YSe₆ octahedron, angles 83 to 96°]", "Se1": "2 Ag at 2.72 Å, 1 Y at 2.86 Å and 2 Gd at 2.88 and 2.93 Å", "Se2": "2 Ag at 2.72 Å, 2 Y at 2.86 and 2.91 Å and 1 Gd at 2.89 Å"}, "shortest_distances_of_other_pairs_Å": {"Ag–Gd": 3.53, "Ag–Y": 3.53}, "lowest_mixture_of_other_formulas": [{"formula": "GdAgSe2", "space_group": "P-42_1m", "share_of_atoms": 0.5, "formation_energy_eV_per_atom": -1.409, "structure_is_from": "Alexandria"}, {"formula": "YAgSe2", "space_group": "P-42_1m", "share_of_atoms": 0.5, "formation_energy_eV_per_atom": -1.434, "structure_is_by_analogy": true}], "energy_above_that_mixture_meV_per_atom": 0}, "structure": {"cell": {"a": 9.615, "b": 9.62, "c": 4.306}, "sites": [["Ag", "4c", 0.25, 0.25, 0], ["Gd", "2a", 0, 0, 0.2169], ["Y", "2b", 0, 0.5, 0.7796], ["Se", "4d", 0.2031, 0, 0.7244], ["Se", "4e", 0, 0.2999, 0.2716]], "relaxed_in": "r²SCAN", "before_relaxation": {"source": "a calculated one from the Open Quantum Materials Database", "space_group": "Cmm2", "cell": {"a": 9.59, "b": 9.595, "c": 4.332}, "sites": [["Ag", "4c", 0.25, 0.25, 0], ["Gd", "2a", 0, 0, 0.2039], ["Y", "2b", 0, 0.5, 0.7959], ["Se", "4d", 0.2024, 0, 0.7169], ["Se", "4e", 0, 0.2984, 0.2832]]}}, "notes_on_the_results": {"notes": ["Through its 4 Se, Ag shares edges with 2 Gd and 2 Y, and corners with 4 Ag (Ag–Se–Ag 124 to 125°), 2 Gd and 2 Y. Through its 6 Se, Gd shares edges with 4 Ag and 2 Gd, and corners with 4 Ag and 8 Y. Through its 6 Se, Y shares edges with 4 Ag and 2 Y, and corners with 4 Ag and 8 Gd.", "The formation energy is relative to fcc Ag, ferromagnetic hcp Gd, hcp Y (ferromagnetic in r²SCAN, unlike the real metal; the moments lower that metal by about 40 meV per Y atom) and trigonal Se."]}, "run_times": {"relaxation_and_ground_state": ["The learned potential PET-OMat, first guess at the structure, which DFT may not use (8 atoms): 6 s on 4 vCPUs (AMD EPYC).", "r²SCAN single point, 10 runs (spin-polarised): from 20 s (8 atoms, 48 k-points, light settings) to 51 s (8 atoms, 192 k-points) on 4 vCPUs (Intel Xeon), summing to 5.8 min.", "r²SCAN single point (16 atoms, 96 k-points, spin-polarised): 45 s on 16 vCPUs (Intel Xeon).", "r²SCAN relaxation (8 atoms, 48 k-points, spin-polarised, 5 steps): 49 s on 4 vCPUs (Intel Xeon).", "r²SCAN single point with band energies, 2 runs (16 atoms, 96 k-points, spin-polarised): 47 s (bands at 5 k-points) and 85 s (bands at 65 k-points) on 16 vCPUs (Intel Xeon).", "Together these used 74 vCPU-minutes."]}}